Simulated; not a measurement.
{"formula": "LuTaO4", "space_group": "P2/c", "property": "spin–orbit splittings at the band edges", "method": {"name": "r²SCAN with spin–orbit coupling", "program": "dft", "known_error": "In our tests on 11 semiconductors with no atom heavier than tellurium, r²SCAN's split-off energies were typically 5% under the measured ones (in Carrier and Wei, arXiv:cond-mat/0403409), while its gaps are usually too narrow, and its spin splittings have had only one test against measurement (Sakano et al., arXiv:1205.3005)."}, "notes": ["The bands, and so the gap, were made self-consistent with spin–orbit coupling, with no atom moved.", "The crystal has an inversion, which with time reversal keeps every level twofold, so no band's spins are split.", "r²SCAN puts lutetium's filled 4f level too high, so it may form the valence top here or mix into it, where a real crystal's doesn't.", "Coordinates of k are in the reciprocal axes of the conventional cell.", "The remaining notes are on the crystal's structure and ground state.", "In a wide-gap oxide of Ti, V, Nb, Ta, Mo or W, the gap in r²SCAN is typically 0 to 15% below the measured edge of absorption, by our tests.", "With spin–orbit coupling a gap in r²SCAN is usually too narrow, so it needn't be nearer the real one than the gap without."], "values": {"r²SCAN_gap_without_the_coupling_eV": 4.64, "r²SCAN_gap_with_the_coupling_eV": 4.53, "valence_top_at": "Γ", "conduction_bottom_at": "near k = (0.34, 0.5, 0.36)", "valence_spin_splitting_meV": 0, "valence_spin_splitting_coefficient_α_eV_Å": 0, "conduction_spin_splitting_meV": 0, "conduction_spin_splitting_coefficient_α_eV_Å": 0}, "structure": {"cell": {"a": 5.054, "b": 5.428, "c": 5.232, "beta": 96.04}, "sites": [["Lu", "2e", 0, 0.2309, 0.25], ["Ta", "2f", 0.5, 0.6967, 0.25], ["O", "4g", 0.2476, 0.0833, 0.595], ["O", "4g", 0.267, 0.4326, -0.0008]], "relaxed_in": "r²SCAN", "starting_structure": "a calculated one from the Materials Project"}, "ground_state": {"method": "r²SCAN", "program": "dft", "energy_above_hull_meV_per_atom": 0, "magnetic_order": "none"}, "notes_on_the_results": {"notes": ["Without the coupling, neither edge is a threefold level that lies clear of the other bands, so no split-off energy is given."]}, "run_times": {"this_property": ["r²SCAN+SOC single point with band energies (12 atoms, 72 k-points, with a search for the band edges): 2.5 min on 16 vCPUs (Intel Xeon)."]}}